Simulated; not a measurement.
{"formula": "Li2CdPb", "space_group": "Fm-3m", "property": "vacancy", "of": {"defect": "Li vacancy", "charge": 0}, "method": {"name": "r²SCAN supercell, relaxed in a fixed cell", "program": "dft", "known_error": "In 25 pure metals the vacancy's energy was 0.3 eV from the measured one on average and up to 1.1 eV off; no alloy or metallic compound was checked, and of magnetic compounds only two oxides, whose O vacancies were 0.3 and 0.9 eV too high."}, "notes": ["It is in a supercell of 48 atoms that repeats every 9.6 Å.", "Its cell was run without spin, so no moment was looked for.", "In the compound the chemical potential of Li is at most its element's, and wherever it is lower, the vacancy costs less by as much.", "The values leave out spin–orbit coupling."], "caution": "Some of these results are doubtful; see the notes after them.", "values": {"formation_energy_with_its_atom_put_in_its_element_eV": 0.89, "the_same_with_no_atom_moved_eV": 1.07, "element_as": "bcc Li (space group Im-3m)", "change_of_net_moment_muB": null}, "structure": {"cell": {"a": 6.798}, "sites": [["Li", "8c", 0.25, 0.25, 0.25], ["Cd", "4a", 0, 0, 0], ["Pb", "4b", 0.5, 0.5, 0.5]], "relaxed_in": "r²SCAN", "starting_structure": "a calculated one from the Materials Project"}, "ground_state": {"method": "r²SCAN", "program": "dft", "energy_above_hull_meV_per_atom": 11, "magnetic_order": "none"}, "notes_on_the_results": {"notes": ["The energy with no atom moved is rough, since it adds the gain by relaxing as found on the relaxation's coarser k-points.", "Relaxing moves the nearest atoms: 4 Cd by 0.21 Å inwards on average; 4 Pb by 0.13 Å inwards; 6 Li by 0.08 Å outwards on average.", "The final run's finer k-points raised the vacancy's energy by 0.28 eV, which is included. One Pb lies 7.4 Å away, about as far as the supercell reaches, yet its bond to one Cd, which is 5.6 Å from the defect, goes from 3.40 to 3.27 Å. So the distortion may be that of the defect and its copies together, and a lone one's may differ. A learned potential (PET-OMat) gave DFT its first guess, and found no other low minimum by pushing the atoms around this vacancy.", "The remaining notes are on the crystal's structure and ground state.", "Spin–orbit coupling takes the ground state's density of states at the Fermi level from 0.30 to 0.24 per eV per atom."]}, "run_times": {"this_property": ["The learned potential PET-OMat, relaxations of a supercell with a vacancy (47 atoms, 1 defect position): 29 s on 16 vCPUs (Intel Xeon).", "r²SCAN relaxation in a fixed cell, 2 runs (18 k-points, 4 steps): 34 s (48 atoms) and 49 s (47 atoms) on 16 vCPUs.", "r²SCAN single point, 2 runs (4 atoms): 3 s (6×6×6 k-mesh) and 4 s (12×12×12 k-mesh) on 4 vCPUs (AMD EPYC).", "r²SCAN single point, 2 runs (47 atoms): 21 s (18 k-points) and 77 s (144 k-points) on 16 vCPUs (AMD EPYC).", "Together these used 56 vCPU-minutes.", "Its runs, timed or not, include those on the perfect crystal, but not any shared ones behind its element's energy."]}}